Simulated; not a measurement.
{"film": "densified amorphous SiO₂", "gas": "H₂O", "method": "Plane-wave PAW DFT in VASP 6.6.1, at Γ, in fixed periodic cells with one neutral molecule or atom of the gas. The learned potential PET-MAD-S 1.6, with D3, proposed the sites and paths, and chose the optimiser's steps. Any structure here was then relaxed on r²SCAN+rVV10's own forces, with a cutoff of 400 eV and VASP's standard PAW datasets for most non-metals. Those settings also gave the vibrations, and leave multiple bonds such as N₂'s about 1% too long. Energies are single points at those structures, with more accurate datasets and a cutoff of 600 eV, in r²SCAN+rVV10, rev-vdW-DF2, PBE0-D3(BJ) and r²SCAN. The last lacks long-range dispersion, and any of them may prefer another site or path than the first's. Spin is assumed to be absent. Energies have no zero-point or thermal term, unless they say so.", "cells": "The film is modelled by 5 periodic cells, with no surface, which were chosen from 12 for a low energy and a wide gap. Each was built from chosen groups, with no dangling bond, by Wooten, Winer and Weaire's bond switching on our own rough springs, at a chosen 2.7 g/cm³, so its chemistry is assumed, and a deposited film has more defects. The learned potential PET-MAD-S 1.6 then relaxed each, with or without a brief anneal, and kept whichever of 40 or more local disturbances lowered it, and r²SCAN+rVV10 relaxed it to zero stress. This case tried 5 of them, with their atoms relaxed again in VASP.", "check_against_measurements": "This case has no verdict of its own. r²SCAN+rVV10's medians, with zero-point energy, were compared with measurements by marks that were set beforehand. Plain, melt-quenched amorphous SiO₂ passes, against silica glass. For He, Ne, H₂, O₂, Ar and N₂ the barriers to diffusion are off by 0.11 eV (14%) on average, and the permeabilities, at 200 to 1,000 °C, by a factor of 5. With Kr too, the permeabilities' activation energies are off by 0.16 eV (19%). Ar's barriers are too high, and O₂'s and N₂'s too low. SiO₂ of ordinary density that was built by bond switching is too open: its permeabilities are about 30 times too high, and their activation energies just miss their mark of 25%. A looser set of four barriers to diffusion, whose real films may differ from these cells, is off by 44%, and misses its mark of 35%. He's in amorphous ZrSiO₄ is within 1%, and water's is too low by under 10% in SiO₂ and by about a quarter in porous SiCOH, but H₂'s in hydrogenated carbon is six times too high. Against membranes that probably have pores or defects, with no mark, the activation energies of He and H₂ in SiC:H are six to eight times too high, and in the most methylated SiCOH, He's is about 20% too high and CO₂'s a third of the measured one. So a deposited film may pass a gas far more easily than these cells do.", "known_errors": "These are of the barrier to permeation in r²SCAN+rVV10, with percentages of the values' mean size. A case's cells scatter by 0.42 eV (37%) on average, as a standard deviation, so a median of five is itself rough. In cells of 22 films, nearly all of light elements, eight k-points or single points in a second code (our DFT code) each moved it by under 0.01 eV (under 1%) on average. Relaxing at the final settings moved it by 0.02 eV (1%), mostly through one cell that fell by a fifth. In the learned potential, eight copies of the cell with one molecule lowered it by 0.04 eV (3%) on average, and by up to 0.12 eV, in the 20 that converged. A harder search from another seed gave the same value, to 0.03 eV, in 24 of 28 cells, a lower one in two, a higher one in one, and no path in one. ", "film_alone": {"atoms_in_a_cell": {"Si": 40, "O": 80}, "density_g_per_cm3": 2.55, "median_gap_at_Γ_eV": {"r²SCAN+rVV10": 6.13, "rev-vdW-DF2": 5.42, "PBE0-D3(BJ)": 8.2, "r²SCAN": 6.24}}, "definitions": "A cell's path is the lowest that was found on which the gas can go on without end, in any one direction, through the periodic film. A window is a narrow place between two voids, and a top is a maximum of the energy along a path. The barrier to permeation is the highest top's energy minus the free gas's, and is negative where the whole path lies below that. The barrier to diffusion is that top's energy minus the cell's lowest site's, for a gas that has come to equilibrium among the sites. The gas has to stay whole, with no new covalent bond, though it may bind to a metal's ion, and H₂O, NH₃, HF and H₂ to any cation. Nothing here includes pinholes, cracks, grain boundaries, pores wider than a cell or transport after a reaction, any of which can carry far more in a real film. The potential searched the windows, dropping any hop in which the gas reacts, and it alone shows that a path joins up. DFT converged those of its tops that could be the highest, and their rivals, and then relaxed to both sides of the highest. A ring is a loop of the film's bonds at that top. The gas is followed in straight lines from the top to the minima on both sides, and may cross the smallest ring well before or after the top, which counts only if that ring is still whole. A larger ring is also named if one was found around the gas at the top. A top's lowest vibration is taken for the one along the path, and is left out. The gas's vibrations are harmonic, with the film held. One whose force constant is negative or under 0.05 eV/Å² is listed as soft, and is raised to that wherever it's used. The film's strain energy is that of its atoms as they stand, with the gas taken away, minus the relaxed film's. Two of the film's atoms count as bonded up to 0.33 Å beyond their covalent radii's sum, but not a metal to a metal, Si or Ge, nor two cations that only share an edge. A bond is listed as broken or made only if their distance also changes by more than 0.5 Å.", "cells_with_a_value": 5, "doubts": ["Some of these results are doubtful; see the notes after them."], "median_barrier_to_permeation_eV": {"r²SCAN+rVV10": 0.66, "rev-vdW-DF2": 0.87, "PBE0-D3(BJ)": 0.81, "r²SCAN": 0.9}, "methods_with_dispersion_agree_on_that": {"on_the_sign": true, "spread_eV": 0.21, "as_a_percent_of_r²SCAN+rVV10's": 32}, "median_barrier_to_diffusion_eV": {"r²SCAN+rVV10": 1.15, "rev-vdW-DF2": 1.36, "PBE0-D3(BJ)": 1.16, "r²SCAN": 1.14}, "r²SCAN+rVV10's_medians_with_the_gas's_zero-point_energy_eV": {"permeation": 0.76, "diffusion": 1.18}, "rough_permeability": {"about": "By transition-state theory at each cell's highest top alone: (kT/h) × (q_top/q_gas) × exp(−E/kT) × L²/(3V) ÷ RT. E is the barrier to permeation with no zero-point energy, L the path's repeat and V the cell's volume. q_top is the partition function of the gas's vibrations there, less the lowest, and q_gas the free ideal gas's in a unit volume, both from the bottoms of their wells. Every method takes r²SCAN+rVV10's vibrations. For a dilute gas, the flux through a film is this times the difference in pressure, divided by the thickness. It leaves out other paths and tops, tunnelling, the film's own motion and any change in the film on heating. It's therefore uncertain by a power of ten at best, and by many where the barrier is high, the film is cold or the cells differ. At 25 °C the median cell's lowest site would be half full at about 1e5 Pa, above which the gas isn't dilute and this may not hold.", "median_log10_of_mol_per_m_s_Pa": {"25 °C": {"r²SCAN+rVV10": -28.1, "rev-vdW-DF2": -32.2, "PBE0-D3(BJ)": -30.6, "r²SCAN": -32.1}, "200 °C": {"r²SCAN+rVV10": -23.4, "rev-vdW-DF2": -26.1, "PBE0-D3(BJ)": -25.0, "r²SCAN": -26.0}, "400 °C": {"r²SCAN+rVV10": -21.0, "rev-vdW-DF2": -23.0, "PBE0-D3(BJ)": -22.2, "r²SCAN": -22.8}, "900 °C": {"r²SCAN+rVV10": -18.4, "rev-vdW-DF2": -19.8, "PBE0-D3(BJ)": -19.1, "r²SCAN": -19.5}}, "r²SCAN+rVV10's_in_each_cell": {"25 °C": [-36.8, -26.1, -28.1, -26.8, -30.9], "200 °C": [-29.1, -22.3, -23.4, -22.7, -25.6], "400 °C": [-25.2, -20.3, -21.0, -20.6, -22.9], "900 °C": [-21.0, -18.2, -18.4, -18.4, -20.0]}}, "by_cell": {"cell 1": {"search": "The potential tried 72 windows and relaxed 93 hops among 79 sites, in 55,583 force calls. The path repeats after 11.4 Å. DFT was run at 2 of its 12 tops, and at 5 of rival paths.", "highest_top": {"energy_above_the_free_gas_eV": {"r²SCAN+rVV10": 1.14, "rev-vdW-DF2": 1.24, "PBE0-D3(BJ)": 1.25, "r²SCAN": 1.37}, "r²SCAN+rVV10": {"it_is": "a converged saddle", "zero-point_energy_above_the_free_gas's_eV": 0.13, "gas's_wavenumbers_per_cm": [310, 400, 460, 550, 630, 1630, 3660, 3820], "gas's_bonds_Å": [0.965, 0.972], "nearest_contacts_Å": "H···O 1.92, H···O 1.98, H···O 2.42, O···Si 2.43, O···O 2.44, O···O 2.44", "gas's_Bader_charge": 0.0, "from_its_centre_to_the_untouched_film's_nearest_atom_Å": 2.13, "film's_largest_move_Å": "O 0.38", "film's_strain_energy_eV": 0.71, "film's_bonds_changed": "none", "gas's_atoms_from_its_centre_Å": "O 0.05 0.01 0.04; H -0.73 0.59 0.00; H -0.13 -0.72 -0.56", "film's_atoms_within_4_Å_of_that_centre": "Si 2.02 1.35 -0.47; O -1.13 -0.21 -2.19; O 0.88 -0.93 2.13; O 1.60 1.57 1.08; O 0.94 1.60 -1.69; O -1.44 -1.85 1.13; Si 1.21 0.65 2.35; O -2.45 1.27 -0.51; O 2.76 -0.09 -0.60; Si 0.02 0.81 -2.77; Si -0.16 -2.16 2.09; Si -2.62 0.07 -1.62; Si -2.21 -2.47 -0.17; O -0.02 1.43 3.07; O -3.09 -1.26 -0.81; O -1.36 -3.02 -1.45; O 1.04 -0.12 -3.61; O 0.34 -3.59 1.48"}}, "barrier_to_diffusion_eV": {"r²SCAN+rVV10": 1.54, "rev-vdW-DF2": 1.5, "PBE0-D3(BJ)": 1.49, "r²SCAN": 1.53}, "the_step_across_that_top_in_r²SCAN+rVV10": {"gas's_move_Å": 3.1, "film's_largest_move_Å": 0.4, "smallest_ring_found_that_the_gas_passes_through": "Si₆O₆", "top_above_the_minima_on_its_two_sides,_at_the_relaxations'_settings_eV": [0.98, 1.1]}}, "cell 2": {"search": "The potential tried 71 windows and relaxed 29 hops among 55 sites, in 28,992 force calls. The path repeats after 11.6 Å. DFT was run at 2 of its 9 tops, and at 1 of rival paths.", "highest_top": {"energy_above_the_free_gas_eV": {"r²SCAN+rVV10": 0.52, "rev-vdW-DF2": 0.68, "PBE0-D3(BJ)": 0.61, "r²SCAN": 0.73}, "r²SCAN+rVV10": {"it_is": "a converged saddle", "zero-point_energy_above_the_free_gas's_eV": 0.12, "gas's_wavenumbers_per_cm": [290, 360, 380, 460, 660, 1670, 3650, 3780], "gas's_bonds_Å": [0.968, 0.97], "nearest_contacts_Å": "H···O 1.69, H···O 2.02, O···Si 2.20, O···O 2.33, O···O 2.53, O···O 2.55", "gas's_Bader_charge": -0.01, "from_its_centre_to_the_untouched_film's_nearest_atom_Å": 1.91, "film's_largest_move_Å": "O 0.48", "film's_strain_energy_eV": 0.87, "film's_bonds_changed": "none", "gas's_atoms_from_its_centre_Å": "O -0.03 0.05 -0.04; H -0.49 -0.68 0.41; H 0.91 -0.06 0.17", "film's_atoms_within_4_Å_of_that_centre": "Si -0.95 1.95 -0.61; O -2.18 0.89 -0.29; O 2.34 -0.97 0.24; O 0.15 1.83 -1.82; O 0.08 2.54 0.48; O 0.22 -2.38 1.24; Si 1.87 -2.26 1.09; O 2.50 0.63 -1.79; Si 1.77 2.07 -1.77; Si -3.07 0.61 1.01; O -2.46 -0.42 2.16; Si 3.30 -0.49 -1.00; O 0.81 2.15 2.87; Si 0.40 3.31 1.81; O -1.87 3.27 -0.96; O 2.55 2.96 -0.63"}}, "barrier_to_diffusion_eV": {"r²SCAN+rVV10": 1.13, "rev-vdW-DF2": 1.19, "PBE0-D3(BJ)": 1.1, "r²SCAN": 1.13}, "the_step_across_that_top_in_r²SCAN+rVV10": {"gas's_move_Å": 4.3, "film's_largest_move_Å": 0.3, "smallest_ring_found_that_the_gas_passes_through": "Si₁₀O₁₀", "top_above_the_minima_on_its_two_sides,_at_the_relaxations'_settings_eV": [1.1, 0.75]}}, "cell 3": {"search": "The potential tried 71 windows and relaxed 60 hops among 63 sites, in 47,786 force calls. The path repeats after 11.6 Å. DFT was run at 2 of its 9 tops, and at 6 of rival paths.", "highest_top": {"energy_above_the_free_gas_eV": {"r²SCAN+rVV10": 0.66, "rev-vdW-DF2": 0.72, "PBE0-D3(BJ)": 0.81, "r²SCAN": 0.9}, "r²SCAN+rVV10": {"it_is": "a converged saddle", "zero-point_energy_above_the_free_gas's_eV": 0.11, "gas's_wavenumbers_per_cm": [240, 290, 380, 420, 510, 1610, 3720, 3840], "gas's_bonds_Å": [0.967, 0.967], "nearest_contacts_Å": "H···O 1.87, H···O 2.27, O···O 2.50, O···O 2.54, O···O 2.58, H···Si 2.64", "gas's_Bader_charge": 0.0, "from_its_centre_to_the_untouched_film's_nearest_atom_Å": 2.16, "film's_largest_move_Å": "O 0.36", "film's_strain_energy_eV": 0.51, "film's_bonds_changed": "none", "gas's_atoms_from_its_centre_Å": "O -0.04 -0.05 -0.01; H 0.93 0.02 -0.07; H -0.36 0.82 0.24", "film's_atoms_within_4_Å_of_that_centre": "O 0.98 -0.14 2.20; O -0.15 0.10 -2.51; O -2.39 -0.64 -0.78; O -1.54 -1.08 1.82; O 2.29 -0.01 -1.34; Si -0.02 -1.40 2.26; Si -1.55 -0.71 -2.16; O 0.69 -2.56 1.39; Si 1.40 -0.35 -2.68; Si -2.65 -1.36 0.67; O 1.74 2.48 -1.42; Si 2.94 1.46 -1.00; O -1.17 -2.28 -2.38; O -0.89 3.05 -1.65; Si 1.43 0.99 3.25; O 3.42 1.54 0.55; O 1.37 -1.94 -3.02; O 0.76 2.42 2.97"}}, "barrier_to_diffusion_eV": {"r²SCAN+rVV10": 1.11, "rev-vdW-DF2": 1.03, "PBE0-D3(BJ)": 1.16, "r²SCAN": 1.12}, "the_step_across_that_top_in_r²SCAN+rVV10": {"gas's_move_Å": 3.8, "film's_largest_move_Å": 0.4, "smallest_ring_found_that_the_gas_passes_through": "Si₇O₇", "top_above_the_minima_on_its_two_sides,_at_the_relaxations'_settings_eV": [1.02, 0.51]}}, "cell 4": {"search": "The potential tried 72 windows and relaxed 69 hops among 61 sites, in 51,450 force calls. The path repeats after 11.7 Å. DFT was run at 2 of its 8 tops, and at 7 of rival paths.", "highest_top": {"energy_above_the_free_gas_eV": {"r²SCAN+rVV10": 0.55, "rev-vdW-DF2": 0.87, "PBE0-D3(BJ)": 0.61, "r²SCAN": 0.76}, "r²SCAN+rVV10": {"zero-point_energy_above_the_free_gas's_eV": 0.13, "gas's_wavenumbers_per_cm": [250, 340, 360, 640, 830, 1610, 3580, 3780], "gas's_bonds_Å": [0.968, 0.977], "nearest_contacts_Å": "H···O 1.87, H···O 2.15, H···O 2.16, O···Si 2.22, H···O 2.37, H···O 2.44", "gas's_Bader_charge": 0.0, "from_its_centre_to_the_untouched_film's_nearest_atom_Å": 2.01, "film's_largest_move_Å": "O 1.14", "film's_strain_energy_eV": 0.92, "part_of_that_which_stays_once_the_film_is_relaxed_without_the_gas_eV": 0.09, "film's_bonds_changed": "none", "gas's_atoms_from_its_centre_Å": "O -0.06 0.02 0.01; H 0.48 -0.49 0.63; H 0.50 0.17 -0.77", "film's_atoms_within_4_Å_of_that_centre": "Si -0.60 1.84 1.18; O 0.39 0.99 2.20; O 0.22 -2.49 -0.11; O 0.10 2.50 -0.15; O -2.14 1.37 0.90; O 1.64 1.08 -1.94; O -2.20 0.76 -1.64; Si -0.04 -2.43 -1.70; O -1.39 -1.66 -2.05; Si 1.24 2.54 -1.28; O 0.57 -1.95 2.49; Si -3.11 0.99 -0.32; O 1.25 -1.85 -2.47; Si 0.03 -3.04 1.38; Si -2.18 -0.44 -2.71; Si 1.89 1.33 2.70; O 2.97 0.29 2.04; O -0.87 3.11 2.16; O -3.95 -0.32 0.12"}}, "barrier_to_diffusion_eV": {"r²SCAN+rVV10": 1.15, "rev-vdW-DF2": 1.36, "PBE0-D3(BJ)": 1.1, "r²SCAN": 1.14}, "the_step_across_that_top_in_r²SCAN+rVV10": {"gas's_move_Å": 2.0, "film's_largest_move_Å": 0.5, "smallest_ring_found_that_the_gas_passes_through": "Si₈O₈", "larger_ring_found_around_the_gas_at_the_top": "Si₁₀O₁₀", "top_above_the_minima_on_its_two_sides,_at_the_relaxations'_settings_eV": [0.22, 0.16]}}, "cell 5": {"search": "The potential tried 73 windows and relaxed 119 hops among 63 sites, in 72,217 force calls. The path repeats after 11.3 Å. DFT was run at 1 of its 9 tops, and at 10 of rival paths.", "highest_top": {"energy_above_the_free_gas_eV": {"r²SCAN+rVV10": 0.77, "rev-vdW-DF2": 0.9, "PBE0-D3(BJ)": 0.9, "r²SCAN": 1.0}, "r²SCAN+rVV10": {"it_is": "a converged saddle", "zero-point_energy_above_the_free_gas's_eV": 0.14, "gas's_wavenumbers_per_cm": [380, 530, 600, 800, 1060, 1580, 2960, 3710], "gas's_bonds_Å": [0.971, 1.005], "nearest_contacts_Å": "H···O 1.48, O···Si 1.80, H···O 2.08, O···O 2.31, H···Si 2.37, H···O 2.45", "gas's_Bader_charge": -0.03, "from_its_centre_to_the_untouched_film's_nearest_atom_Å": 1.53, "film's_largest_move_Å": "O 0.77", "film's_strain_energy_eV": 2.12, "film's_bonds_changed": "none", "gas's_atoms_from_its_centre_Å": "O 0.02 0.03 0.05; H -0.91 -0.04 -0.23; H 0.60 -0.41 -0.64", "film's_atoms_within_4_Å_of_that_centre": "Si 0.44 1.58 0.87; O -1.14 1.97 0.27; O 2.01 0.86 0.87; O 0.89 -1.57 -1.52; O -0.86 -2.55 0.12; O -0.01 1.36 2.43; Si 0.68 -2.76 -0.35; O -3.13 0.16 0.77; Si -2.69 1.74 0.56; O 0.99 3.08 0.47; O 1.46 -2.81 1.07; Si 3.55 0.44 0.76; Si 0.76 -1.60 -3.20; O -3.14 -1.56 -1.14; Si -1.76 -3.02 1.40; O -1.60 -2.22 2.82"}}, "barrier_to_diffusion_eV": {"r²SCAN+rVV10": 1.46, "rev-vdW-DF2": 1.45, "PBE0-D3(BJ)": 1.44, "r²SCAN": 1.45}, "the_step_across_that_top_in_r²SCAN+rVV10": {"gas's_move_Å": 5.8, "film's_largest_move_Å": 0.2, "smallest_ring_found_that_the_gas_passes_through": "Si₁₀O₁₀", "top_above_the_minima_on_its_two_sides,_at_the_relaxations'_settings_eV": [1.13, 0.97]}}}, "notes_on_the_results": {"doubts": ["The search in cell 3 stopped at its limit, so a lower path is more likely to have been missed there.", "The search in cell 4 stopped at its limit, so a lower path is more likely to have been missed there.", "The search in cell 5 stopped at its limit, so a lower path is more likely to have been missed there."]}, "run_times": ["r²SCAN+rVV10 relaxation and vibrations of the free gas, in VASP (3 atoms): 507 s on 16 vCPUs (Intel Xeon).", "single points in r²SCAN+rVV10, then rev-vdW-DF2, then r²SCAN, then PBE0-D3(BJ), in VASP, 16 runs (3 to 123 atoms): 158 to 1,918 s each on 16 vCPUs (AMD EPYC, Intel Xeon).", "r²SCAN+rVV10 relaxation of the film alone, in VASP, 11 runs (120 atoms): 204 to 826 s each on 16 vCPUs (AMD EPYC, Intel Xeon).", "the search for sites and paths with the learned potential PET-MAD-S 1.6, 5 runs (123 atoms): 3,442 to 11,343 s each on 16 vCPUs (AMD EPYC, Intel Xeon).", "r²SCAN+rVV10 relaxation of the gas at a site, in VASP, 20 runs (123 atoms): 166 to 691 s each on 16 vCPUs (AMD EPYC, Intel Xeon).", "r²SCAN+rVV10 search for the saddle at a top, in VASP, 38 runs (123 atoms): 317 to 1,514 s each on 16 vCPUs (AMD EPYC, Intel Xeon).", "r²SCAN+rVV10 relaxations from both sides of the highest top, in VASP, 5 runs (123 atoms): 1,047 to 2,690 s each on 16 vCPUs (AMD EPYC, Intel Xeon).", "single points in r²SCAN+rVV10, in VASP, 10 runs (120 atoms): 227 to 430 s each on 16 vCPUs (AMD EPYC, Intel Xeon).", "r²SCAN+rVV10 vibrations of the gas in the held film, in VASP, 10 runs (123 atoms): 972 to 1,545 s each on 16 vCPUs (AMD EPYC, Intel Xeon)."]}